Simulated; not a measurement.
{"film": "amorphous In₂O₃", "defect": "one added H", "method": "Plane-wave PAW DFT in VASP 6.6.1, with the potentials In_d, Ga_d_GW, Zn, O and H, at 450 eV, in a periodic amorphous cell of about 72 metal atoms, made self-consistent at the one k-point (¼, ¼, ¼). Each run begins with a rough one in PBEsol, which in a charged cell gives a BRMIX warning, as it starts from neutral atoms. Every run is a single point at a structure that r²SCAN relaxed in our DFT code, in a cell that a learned potential had quenched. A defect's structure is a minimum from a search about one site. It needn't be the lowest there, nor its charge the stable one. The cell has one defect for about 100 O, and a uniform background cancels any charge. Its O are matched to the perfect film's by the least movement, which also names any vacant site, and a distance from the defect is from the nearest of that site and its H. r²SCAN and LAK are meta-GGAs, and HSE06 is a screened hybrid. A shift is a core electron's binding energy, as XPS sees it, less its element's mean in the perfect cell. An initial-state shift has no hole, and is that of the depth of r²SCAN's 1s level, for the metals too. A shift with the hole comes from the cost in total energy of taking an electron from one atom's O 1s, In 3d, Ga 2p or Zn 2p shell and out of the cell, while the valence electrons relax, without spin, and the atoms and the other core electrons are held. That cost less the 1s level's depth is set against its mean over eight O, or two atoms of that metal, drawn at random from the perfect cell, and the difference is added to the initial-state shift. A defect's cell is aligned with the perfect one on the levels of the half of the atoms that lie furthest from the defect. The atoms described are any hydroxyl's O, the nearest metal to any H on metal and, where electrons are trapped, the nearby metal or pair of metals whose spheres gain most s electrons in r²SCAN. Beside an H, those must also match the metals that hold the electrons in our DFT code. If that leaves no O or no metal, the most changed one is added, which is that within 4 Å whose 1s level the defect moves most, up or down. In, Ga and Zn count as bonded to O within 2.65, 2.35 and 2.5 Å, and to H within 2.45, 2.2 and 2.25, and H to O within 1.3.", "film's_making": "The film is modelled by 7 cubic, periodic and stoichiometric cells of 180 atoms, with no surface and no hydrogen of their own. A learned potential cooled each from a melt, at 30 K/ps from 1,900 to 700 K, at no pressure. Most compositions were cooled more slowly, but those like this one then tend to crystallise. 5 more of this film's cells were dropped for beginning to crystallise. r²SCAN relaxed the cells to zero pressure, though a cube keeps a shear stress of about 1 GPa, and aged them: it put a vacancy (neutral, and +2) or a proton at each O, or a hydride beside each metal atom, relaxed, undid that and relaxed again, and kept any form that was over 0.04 eV lower with no O–O or metal–metal bond. A wider search can still find lower ones. A sputtered or ALD film isn't made so, and its structure may differ.", "known_errors": "An initial-state shift can have the wrong sign beside a defect: in our first 450 or so defects, r²SCAN's hole added 0.4 to 1.0 eV at a hydroxyl, and took 0.3 to 1.0 eV from a metal with trapped electrons, 0.2 ± 0.1 from a hydride's metal and 0.1 ± 0.2 from an O beside a vacancy. Beside a charged defect that was alone, with no free carriers, the shifts would be roughly 0.2 eV higher for each positive charge and lower for each negative one, which can be 100% of them, and that isn't added. The few drawn atoms leave the zero of the shifts with a hole unsure by about 0.04 eV, or 8% of a shift of 0.5 eV. In five defects' cells, a cutoff of 600 eV or four k-points moved r²SCAN's shifts by at most 0.01 eV, or 2% of their mean size. Between gases, such shifts were within about 5% of those of PySCF with all electrons, though each metal had only two or three gases. No larger cell was tried, and no second code has repeated a film.", "lab_check": "Against hydroxyls' measured O 1s shifts in eight crystalline hydroxides and oxyhydroxides, r²SCAN's were 14% (0.16 eV) off on average, mostly too small, which passes our bar of 25%. LAK's and HSE06's were 12% off. In amorphous InGaZnO₄, ZnGa₂O₄ and ZnAl₂O₄, seven separations of O 1s from a metal's line, less the same in that metal's own oxide, were 92% (0.23 eV) off in r²SCAN, which misses that bar, though the sources themselves scatter by 0.1 to 0.3 eV. The shifts of metal–metal bonds in GaSe and InSe had the right sign and were 33% too small, but are too few for a test. No shift at a vacancy or a hydride was checked.", "series": "XPS shifts: added H atoms in amorphous In₂O₃", "cell": {"name": "cell 2, site 78, from a later search", "atoms_with_no_defect": "In72 O108", "side_Å": 13.55, "film's_density_g/cm³": 6.77}, "charge": "−1", "hydrogen_is": "H on metal", "atoms_within_4_Å_of_the_defect_or_described_below,_by_their_numbers_in_this_cell,_xyz_in_Å": "H 180: 0.00 0.00 0.00; In 69: 1.36 -0.94 -0.83; In 11: -1.84 0.53 0.59; O 126: -0.66 0.40 2.38; O 125: -2.00 0.17 -1.50; O 117: 1.22 0.67 -2.36; O 103: 0.55 -2.69 0.06; O 171: 1.17 2.59 0.11; O 78: 2.85 0.20 0.17; O 72: -2.20 -1.86 0.50; In 37: 1.08 2.00 2.10; In 24: -1.24 -2.69 -1.20; In 61: -0.70 1.18 -2.89; In 38: 0.63 -1.25 2.96; O 158: -1.86 2.68 0.75; In 28: 2.66 1.90 -1.18; O 75: 2.10 0.31 2.96; O 118: 0.10 -2.42 -2.77; In 30: -0.49 3.71 -0.40; O 148: 2.74 -2.09 -1.90; O 83: -3.70 0.10 1.51", "about_this_form": ["The perfect film here is a lower form of the cell, to which the search for this defect led, though the drawn atoms are the first form's.", "This form came from a search for H on metal, which usually isn't the lowest at this charge: in r²SCAN a hydroxyl beside a metal–metal bond is often lower."], "atoms": [{"line": "O 1s of atom 103", "is": "the most changed O within 4 Å", "neighbours_(and_how_many_O_each_metal_has)": "In at 2.13 Å (4 O), In at 2.16 Å (6 O), In at 2.19 Å (5 O)", "from_the_defect_Å": 2.75, "in_the_perfect_film": "In at 2.06 Å (5 O), In at 2.28 Å (5 O), In at 2.35 Å (6 O)", "moved_from_there_Å": 0.49, "initial-state_shift_in_r²SCAN_eV": -0.49, "of_which_the_change_from_the_perfect_film_eV": -0.6, "shift_with_the_hole_eV": {"r²SCAN": -0.7, "LAK": -0.7, "HSE06": -0.74}}, {"line": "In 3d of atom 69", "is": "the nearest metal to an H on metal", "neighbours": "O at 2.10, 2.12, 2.13 and 2.23 Å; H at 1.84 Å; nearest metal In at 3.14 Å", "from_the_defect_Å": 1.84, "in_the_perfect_film": "O at 2.06, 2.06, 2.10, 2.11 and 2.53 Å; nearest metal In at 3.11 Å", "moved_from_there_Å": 0.18, "initial-state_shift_in_r²SCAN_eV": -0.03, "of_which_the_change_from_the_perfect_film_eV": -0.19, "shift_with_the_hole_eV": {"r²SCAN": -0.28, "LAK": -0.28, "HSE06": -0.29}}], "other_atoms_within_4_Å": {"columns": "the atom (and its neighbours), its distance from the defect in Å, its initial-state shift in r²SCAN, and the change in that from the perfect film, in eV", "rows": ["In 11 (5 O and 1 H, was 5 O) 2.00 -0.09 -0.24", "O 126 (In4) 2.50 0.24 -0.18", "O 125 (In3) 2.50 -0.25 -0.60", "O 117 (In4) 2.74 0.08 -0.27", "O 171 (In3) 2.84 -0.14 -0.06", "O 78 (In3) 2.86 -0.56 -0.13", "O 72 (In4) 2.92 0.26 0.03", "In 37 (5 O) 3.09 0.04 0.10", "In 24 (5 O) 3.20 0.04 -0.12", "In 61 (5 O) 3.20 0.07 -0.11", "In 38 (5 O) 3.28 0.31 0.05", "O 158 (In3) 3.35 -0.47 -0.07", "In 28 (6 O) 3.48 -0.28 -0.06", "O 75 (In4) 3.65 -0.33 0.06", "O 118 (In3, was In4) 3.68 -0.02 -0.25", "In 30 (5 O) 3.76 -0.17 0.01", "O 148 (In4) 3.93 0.37 -0.11", "O 83 (In4) 4.00 0.10 -0.04"]}, "initial-state_shifts_in_r²SCAN_of_the_cell's_108_O": {"mean_change_from_the_perfect_film_of_the_12_within_4_Å_eV": -0.18, "greatest_eV": {"here": 0.99, "at_the_same_sites_in_the_perfect_film": 1.03}, "number_over_+0.8_eV": {"here": 1, "at_the_same_sites_in_the_perfect_film": 1}}, "rough_addition_to_the_shifts_beside_the_defect_if_it_were_alone,_with_no_background_or_free_carriers,_as_a_point_charge_in_the_film's_calculated_static_permittivity_eV": -0.15, "mean_seconds_for_one_hole_on_16_vCPUs,_with_the_last_two_starting_from_r²SCAN's_orbitals": {"the start in PBEsol": 222, "r²SCAN": 324, "LAK": 490, "HSE06": 2072}, "run_times": ["r²SCAN ground state, with core levels and field gradients, in VASP, 2 runs (180 to 181 atoms): 481 to 531 s each on 16 vCPUs (Intel Xeon).", "single points with a core hole in r²SCAN, then LAK, then HSE06, in VASP, 2 runs (181 atoms): 2,746 to 3,473 s each on 16 vCPUs (AMD EPYC, Intel Xeon).", "LAK ground state, with core levels and field gradients, in VASP (181 atoms): 683 s on 16 vCPUs (Intel Xeon).", "HSE06 ground state, with core levels and field gradients, in VASP (181 atoms): 1,963 s on 16 vCPUs (Intel Xeon)."]}